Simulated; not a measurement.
{"material": "amorphous In₄₆Sn₂₇Ga₁₄Zn₁₃ oxide", "family": "amorphous oxide semiconductors", "design": {"base": "In", "second": "Sn", "second_percent": 27, "third": "Zn", "third_percent": 13, "fourth": "Ga", "fourth_percent": 14}, "nominal_atomic_percent": {"Ga": 5.45, "In": 17.9, "O": 61.09, "Sn": 10.51, "Zn": 5.06}, "method": "One cell of this glass, which learned potentials quenched from the melt and DFT then relaxed. One cell's values scatter about the glass's. Springs kept the hot anions from pairing. So fast a quench leaves more disorder than a real glass has, and the composition may really crystallise or unmix. VASP then calculated the cells in r²SCAN+rVV10 at one k-point, without spin. A cell counts as relaxed if no force is over 0.15 eV/Å. A learned potential proposes how the ions follow a strain or a field, and directions in which it slides are pinned. That can leave one cell's modulus a fifth too high. The moduli are Voigt's averages, an upper bound. Neighbours are counted within 1.32 times the cation's usual distance to its three nearest anions, and their means are over the cations. The mean bond length averages each kind of bond's median. The formation energy is from the elements' crystals and molecules, whose runs had their own cutoff and k-meshes, with no correction. The electrons' responses are plain r²SCAN's. ε∞ is from our DFT code, by perturbation theory on a 3×3×3 mesh, with the cells as VASP had relaxed them. The ions' part of κ is VASP's, with Born charges from a finite field at one k-point. The spectrum is VASP's, of independent electrons on a 3×3×3 mesh, with the empty bands raised by HSE06's shift. Tauc's line is fitted where α is 30,000 to 200,000 per cm, and no gap is given where it ends well below the cells' lowest transitions. The index is at 633 nm, from our DFT code's ε∞, with that spectrum's dispersion.", "check_against_measurements": {"summary": "Against measurements on dense films and bulk glasses of oxides and oxynitrides, this method's mean error, and its root-mean-square error in a change, were: density 1% low and 5% (45 cases); Young's modulus 18% low and 21% (29 cases); index 1% high and 3% (34 cases); dielectric constant κ 3% low and 37% (76 cases); Tauc gap 13% low and 23% (31 cases, and 1 with no value). Over amorphous materials of all sorts, they were 1% high and 2% for 50 bond lengths, and 1% high and 13% for 53 coordination numbers. No formation energy or thermal conductivity was compared. Those cases had ε∞ from VASP's finite field at one k-point, so the index and κ with our DFT code's ε∞ haven't been compared with measurements.", "properties": {"density": {"bar": "met", "least_change_taken_as_resolved": "12%"}, "Young's modulus": {"bar": "missed, with an error in a change of 21% (23% among films), against a bar of 11% and 64% for predicting no change", "least_change_taken_as_resolved": "26%"}, "refractive index": {"bar": "missed, with an error in a change of 4.1% among films, against a bar of 3.5% and 19% for predicting no change", "least_change_taken_as_resolved": "7%"}, "dielectric constant κ": {"bar": "missed, with an error in a change of 37% (45% among films), against a bar of 15% and 90% for predicting no change", "least_change_taken_as_resolved": "57%"}, "mean bond length": {"bar": "missed, with an error in a change of 2.7% among films, against a bar of 2% and 22% for predicting no change", "least_change_taken_as_resolved": "4%"}, "mean coordination number": {"bar": "missed, with an error in a change of 13% (15% among films), against a bar of 10% and 69% for predicting no change", "least_change_taken_as_resolved": "17%"}}}, "atoms_in_the_cell": {"Ga": 5, "In": 19, "O": 63, "Sn": 11, "Zn": 5}, "density_g_per_cm3": 6.43, "youngs_modulus_gpa": 106.993, "mean_coordination": 5.375, "mean_bond_length_angstrom": 2.088, "formation_energy_ev_per_atom": -1.751, "static_dielectric_constant": 15.137, "refractive_index": 2.152, "tauc_gap_ev": 2.059, "bulk_modulus_gpa": 105.649, "shear_modulus_gpa": 40.186, "electronic_dielectric_constant": 4.352, "hse06_gap_between_levels_at_gamma_ev": 1.575, "failures": [], "structure_from_the_learned_potential": {"cubic_cell_side_angstrom": 11.031, "positions_angstrom": {"Ga": [[10.985, 2.699, 9.192], [1.859, 0.969, 4.581], [5.674, 5.466, 3.584], [1.385, 2.204, 2.12], [6.171, 1.524, 5.069]], "In": [[3.646, 8.837, 8.411], [2.672, 2.84, 10.236], [10.581, 4.858, 3.455], [4.116, 0.934, 2.484], [7.299, 0.628, 1.432], [5.767, 3.437, 0.576], [9.991, 9.638, 6.342], [4.62, 6.275, 6.77], [0.568, 5.412, 0.365], [7.263, 9.516, 4.17], [6.545, 7.992, 9.58], [7.919, 6.616, 6.149], [9.894, 1.183, 4.301], [3.048, 3.732, 5.244], [3.87, 6.358, 10.768], [9.306, 10.951, 9.235], [2.157, 8.8, 1.121], [4.151, 0.017, 10.496], [10.813, 8.689, 3.446]], "O": [[11.018, 8.004, 5.561], [3.309, 10.918, 4.209], [5.984, 3.905, 2.715], [8.434, 3.876, 7.581], [9.592, 5.541, 10.811], [8.689, 10.606, 0.149], [7.954, 2.127, 5.06], [9.621, 1.899, 10.034], [1.337, 1.433, 9.208], [5.586, 4.617, 7.764], [5.242, 8.629, 3.962], [2.565, 9.666, 10.114], [6.14, 6.006, 5.32], [10.648, 3.183, 4.744], [6.739, 5.318, 10.857], [3.95, 10.008, 1.483], [0.671, 0.872, 3.151], [2.853, 5.149, 6.849], [2.611, 1.566, 0.889], [5.313, 1.244, 0.677], [0.908, 5.991, 2.334], [0.048, 10.265, 8.182], [7.866, 7.745, 0.128], [3.917, 4.312, 0.015], [7.838, 6.496, 8.324], [3.858, 5.234, 3.966], [3.894, 1.691, 9.007], [7.94, 8.672, 6.012], [7.853, 9.337, 8.703], [5.156, 8.606, 6.801], [10.259, 8.272, 9.902], [7.623, 2.658, 0.888], [5.113, 8.035, 0.037], [4.902, 2.676, 5.839], [9.372, 7.584, 2.262], [3.66, 7.13, 1.921], [6.026, 1.132, 3.274], [5.319, 10.016, 9.053], [6.391, 2.932, 9.531], [0.16, 9.46, 1.41], [0.398, 0.171, 5.664], [6.974, 9.653, 2.117], [8.724, 0.111, 7.149], [4.697, 6.974, 8.823], [1.886, 7.748, 8.047], [9.363, 10.079, 4.226], [1.833, 8.51, 3.261], [6.016, 10.693, 5.488], [1.87, 7.012, 10.861], [2.929, 10.303, 6.976], [8.768, 4.7, 2.478], [10.834, 5.728, 7.583], [6.508, 1.219, 7.439], [9.3, 5.483, 5.2], [6.477, 6.705, 2.419], [2.199, 1.997, 6.123], [1.215, 5.487, 4.829], [1.017, 4.047, 9.868], [0.174, 3.447, 1.558], [10.674, 2.488, 7.397], [3.059, 7.531, 5.449], [8.959, 1.5, 2.528], [2.735, 2.457, 3.478]], "Sn": [[9.457, 8.842, 0.635], [6.659, 10.188, 7.362], [3.971, 9.424, 5.328], [1.42, 0.626, 7.401], [1.337, 6.663, 6.513], [7.208, 4.662, 8.993], [10.142, 4.17, 6.458], [5.317, 8.421, 1.963], [5.206, 2.627, 7.881], [8.097, 6.089, 1.235], [2.483, 6.619, 3.526]], "Zn": [[9.545, 2.546, 0.886], [8.303, 2.0, 7.036], [7.72, 3.06, 3.009], [0.927, 8.823, 9.321], [9.759, 6.579, 9.12]]}}, "structure_relaxed_by_dft": {"cubic_cell_side_angstrom": 11.012, "positions_angstrom": {"Ga": [[10.953, 2.697, 9.171], [1.857, 0.959, 4.579], [5.658, 5.454, 3.574], [1.38, 2.199, 2.115], [6.175, 1.529, 5.08]], "In": [[3.646, 8.823, 8.399], [2.658, 2.832, 10.216], [10.557, 4.866, 3.442], [4.124, 0.942, 2.489], [7.299, 0.638, 1.427], [5.748, 3.426, 0.571], [9.977, 9.614, 6.338], [4.608, 6.26, 6.756], [0.561, 5.416, 0.352], [7.261, 9.496, 4.158], [6.537, 7.961, 9.556], [7.897, 6.607, 6.138], [9.879, 1.186, 4.295], [3.021, 3.726, 5.241], [3.861, 6.353, 10.748], [9.313, 10.909, 9.229], [2.157, 8.807, 1.122], [4.152, 0.017, 10.486], [10.8, 8.685, 3.442]], "O": [[11.009, 7.991, 5.552], [3.323, 10.902, 4.204], [5.953, 3.885, 2.706], [8.438, 3.884, 7.592], [9.558, 5.515, 10.787], [8.664, 10.586, 0.151], [7.965, 2.145, 5.067], [9.597, 1.875, 10.017], [1.324, 1.426, 9.203], [5.574, 4.614, 7.749], [5.247, 8.604, 3.949], [2.562, 9.663, 10.097], [6.129, 5.98, 5.311], [10.654, 3.181, 4.722], [6.688, 5.328, 10.833], [3.954, 9.998, 1.497], [0.667, 0.852, 3.139], [2.835, 5.139, 6.852], [2.615, 1.554, 0.884], [5.315, 1.244, 0.675], [0.911, 5.995, 2.318], [0.055, 10.222, 8.179], [7.836, 7.728, 0.138], [3.893, 4.305, 0.016], [7.807, 6.492, 8.307], [3.842, 5.225, 3.971], [3.874, 1.681, 8.982], [7.932, 8.657, 6.005], [7.846, 9.315, 8.695], [5.164, 8.577, 6.794], [10.222, 8.249, 9.908], [7.613, 2.675, 0.871], [5.094, 8.052, 0.019], [4.884, 2.687, 5.818], [9.355, 7.553, 2.277], [3.665, 7.113, 1.913], [6.04, 1.123, 3.274], [5.316, 10.023, 9.024], [6.37, 2.915, 9.508], [0.152, 9.445, 1.407], [0.399, 0.157, 5.66], [6.981, 9.634, 2.104], [8.707, 0.102, 7.14], [4.685, 6.951, 8.811], [1.887, 7.743, 8.035], [9.348, 10.065, 4.219], [1.837, 8.508, 3.261], [6.006, 10.663, 5.476], [1.857, 7.023, 10.833], [2.943, 10.281, 6.959], [8.741, 4.687, 2.485], [10.806, 5.73, 7.563], [6.496, 1.234, 7.384], [9.276, 5.476, 5.18], [6.464, 6.694, 2.409], [2.203, 1.985, 6.136], [1.208, 5.482, 4.816], [1.01, 4.055, 9.838], [0.177, 3.458, 1.546], [10.641, 2.473, 7.368], [3.057, 7.524, 5.434], [8.954, 1.491, 2.517], [2.73, 2.46, 3.473]], "Sn": [[9.417, 8.825, 0.659], [6.659, 10.177, 7.353], [3.985, 9.403, 5.314], [1.424, 0.601, 7.401], [1.338, 6.657, 6.504], [7.19, 4.651, 8.985], [10.129, 4.168, 6.432], [5.32, 8.412, 1.946], [5.184, 2.626, 7.858], [8.072, 6.063, 1.23], [2.479, 6.615, 3.512]], "Zn": [[9.53, 2.554, 0.882], [8.327, 2.002, 7.057], [7.699, 3.047, 3.019], [0.928, 8.762, 9.354], [9.722, 6.572, 9.086]]}}, "run_times": ["r²SCAN response to a field in our DFT code, 4 runs (98 to 103 atoms): 27 to 31 s each on one H100."]}